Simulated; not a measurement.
{"formula": "Mn2ScZrS6", "space_group": "R3", "property": "orbital make-up of the electronic states", "method": {"name": "r²SCAN, with Löwdin's projections of the states", "program": "our DFT code", "known_error": "In our tests on 61 crystals, our DFT code and VASP agreed within 0.05 eV on a centre and 1 point on a share nine times in ten, but another choice of orbitals often changes a share by 10 to 60% of itself, and typically moves a centre by 0.1 eV, or by 0.3 for an early metal's d and 0.7 for a metal's p."}, "notes": ["Our DFT code projects the states on free atoms' orbitals, made orthogonal by Löwdin's method, and our own script averages over energy, so counts and shares are approximate.", "A shell's centre is the mean energy of the middle 80% of its filled states, over all its element's atoms, and its marks are the means around their 10% and 90% points. Its count includes its share of the bonds, so a formally empty shell has one too.", "Energies are from the Fermi level, and states are counted down to −12 eV, or −17 for Sc 3d, Zr 4d and S 3p. A shell may have gaps between its marks, so its centre is a mean and needn't be a level. Weight in a distant band can pull a mark far out, and the centre too.", "Densities of states are of both spins, and are converged to about 5%, except beside narrow peaks and in dips. Those at the Fermi level are averaged over about 0.1 eV, so beside a steep edge they take in its tail.", "The rest of the states lies in shells that aren't named, such as most elements' outer s, or in no orbital, as between the atoms. Most metals' empty p shells aren't projected on, so their neighbours' counts and shares take in part of that weight.", "The d shell of Sc is wide enough to take in part of the neighbours' states, so its weight in the filled states and at the Fermi level can be too high.", "The remaining notes are on the crystal's structure and ground state.", "Without a U, r²SCAN can turn an insulating sulfide or selenide with moments into a metal, as r²SCAN did GaV₄S₈ in our tests, though most such metals had no gap in HSE06 either.", "r²SCAN can give a metal moments that are too large, or that the real one lacks, and can choose the wrong order."], "caution": "The crystal's structure or ground state is in some doubt; see the notes after the results.", "values": {"filled_shells": {"Mn 3d": {"electrons_per_atom": 5.2, "centre_eV": -3.38, "lower_mark_eV": -4.8, "upper_mark_eV": -1.4}, "Sc 3d": {"electrons_per_atom": 1.6, "centre_eV": null, "lower_mark_eV": null, "upper_mark_eV": -1.3}, "Zr 4d": {"electrons_per_atom": 2.5, "centre_eV": null, "lower_mark_eV": null, "upper_mark_eV": -1.6}, "S 3p": {"electrons_per_atom": 4.8, "centre_eV": -3.09, "lower_mark_eV": -5.0, "upper_mark_eV": -1.2}}, "states_at_the_fermi_level_per_eV_per_atom": 0.22, "mean_states_per_eV_per_atom_in_ranges_from_the_fermi_level": {"−1.5 to 0 eV": 0.41, "−0.3 to 0 eV": 0.27, "0 to 0.3 eV": 0.2, "0 to 1.5 eV": 0.21}, "shares_at_the_fermi_level_percent": {"S 3p": 57, "Mn 3d": 28, "Zr 4d": 7, "Sc 3d": 4, "the rest": 4}, "states_at_the_fermi_level_per_eV_per_atom_of_its_element": {"Mn 3d": 0.32, "Sc 3d": 0.091, "Zr 4d": 0.15, "S 3p": 0.21}}, "structure": {"cell": {"a": 6.334, "c": 17.401}, "sites": [["Mn", "3a", 0, 0, 0], ["Mn", "3a", 0, 0, 0.4997], ["Sc", "3a", 0, 0, 0.1899], ["Zr", "3a", 0, 0, 0.689], ["S", "9b", 0.0149, 0.3626, 0.2592], ["S", "9b", 0.0088, 0.6919, 0.093]], "relaxed_in": "r²SCAN", "starting_structure": "a calculated one from the Alexandria database"}, "ground_state": {"method": "r²SCAN", "program": "our DFT code", "energy_above_hull_meV_per_atom": 90, "magnetic_order": "ferromagnetic"}, "notes_on_the_results": {"notes": ["Part of Sc 3d lies far down, among the s bands, which pull its lower mark down to −10.3 eV, and can pull its centre too, which comes out at −3.61 eV, so neither is given as a value.", "Part of Zr 4d lies far down, among the s bands, which pull its lower mark down to −11.0 eV, and can pull its centre too, which comes out at −4.16 eV, so neither is given as a value.", "Within 1.5 eV of the Fermi level the density of states, per eV and atom and averaged over about 0.1 eV, is highest (0.92) at −1.30 eV. Unaveraged, it is under 0.002, as in a gap or a very light band, from about +0.62 to +0.92 eV.", "The remaining notes are on the crystal's structure and ground state.", "The Mn ions lie on a symmetry axis and, by a rough count from the net moment, may have their d level partly filled, and no run started from a Jahn–Teller distortion that alternates from ion to ion. So r²SCAN could have missed a gap that needs such a distortion, or an order of the orbitals or charges."]}, "run_times": {"this_property": ["Our DFT code, r²SCAN single point with density of states (10 atoms, 7×7×7 k-mesh, 13×13×13 k-mesh for the density of states, spin-polarised): 96 s on 16 vCPUs (AMD EPYC)."]}}